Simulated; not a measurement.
{"formula": "Mg10Si3O14F4", "space_group": "Pnnm", "property": "elastic stiffness", "method": {"name": "r²SCAN, from the stresses under strains of about 1% with the atoms relaxed, at 0 K", "program": "dft", "known_error": "In our tests of r²SCAN on semiconductors and insulators without moments, the bulk modulus was typically 6% from the measured one (167 crystals), and the shear modulus 4%, mostly too high (57)."}, "notes": ["The constants are the independent ones, in Voigt's notation, with x along a and y in the plane of a and b.", "The first three moduli are a polycrystal's, as Hill's means of Reuss's and Voigt's bounds, and they give the sound speeds and the Debye temperature. The hydrostatic bulk modulus is a single crystal's, in the limit of zero pressure. The minimum conductivity is Cahill's estimate of what vibrations alone would carry in the same solid fully disordered, at high temperature, and isn't the crystal's.", "An elastically stable crystal can still have unstable vibrations.", "The remaining notes are on the crystal's structure and ground state.", "The measured crystal that matches it was made under high pressure, and may be only metastable at normal pressure.", "The gap in r²SCAN is typically 20 to 30% too narrow, by our tests."], "structure": {"cell": {"a": 5.031, "b": 13.944, "c": 8.629}, "sites": [["Mg", "4e", 0, 0, 0.3464], ["Mg", "4f", 0, 0.5, 0.3166], ["Mg", "4g", 0.3356, 0.1707, 0], ["Mg", "8h", 0.1519, 0.8244, 0.1797], ["Si", "2a", 0, 0, 0], ["Si", "4g", 0.0087, 0.3757, 0], ["O", "4g", 0.0074, 0.2563, 0], ["O", "4g", 0.2873, 0.5796, 0], ["O", "4g", 0.3076, 0.9192, 0], ["O", "8h", 0.1461, 0.0732, 0.1458], ["O", "8h", 0.1711, 0.4097, 0.1585], ["F", "8h", 0.0073, 0.2575, 0.3352]], "relaxed_in": "r²SCAN", "starting_structure": "a measured one from the Crystallography Open Database"}, "values": {"bulk_modulus_GPa": 153, "shear_modulus_GPa": 99.2, "young_modulus_GPa": 245, "poisson_ratio": 0.23, "elastically_stable": true, "elastic_constants_GPa": {"C11": 281, "C12": 79.1, "C13": 89.2, "C22": 295, "C23": 86.7, "C33": 290, "C44": 96.7, "C55": 104, "C66": 92.1}, "density_g_per_cm3": 3.44, "hydrostatic_bulk_modulus_GPa": 153, "bulk_modulus_bounds_GPa": [153, 153], "shear_modulus_bounds_GPa": [99.1, 99.3], "universal_anisotropy_index": 0.01, "bulk_over_shear_modulus": 1.54, "young_moduli_along_x_y_z_GPa": [243, 258, 247], "linear_compressibilities_along_x_y_z_per_TPa": [2.29, 2.16, 2.1], "longitudinal_sound_speed_km_per_s": 9.1, "transverse_sound_speed_km_per_s": 5.37, "mean_sound_speed_km_per_s": 5.95, "debye_temperature_K": 829, "minimum_lattice_thermal_conductivity_W_per_m_K": 2.4}, "ground_state": {"method": "r²SCAN", "program": "dft", "energy_above_hull_meV_per_atom": 36, "magnetic_order": "none"}, "run_times": {"this_property": ["r²SCAN relaxation in a fixed cell for the elastic constants, 7 runs (62 atoms, 36 k-points): from 18 s (2 steps) to 41 s (5 steps) on 16 vCPUs (AMD EPYC), summing to 4.0 min."]}}